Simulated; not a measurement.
{"formula": "Ba3Mg2Zn4", "space_group": "C2/m", "property": "electric field gradients and quadrupole couplings", "method": {"name": "r²SCAN", "program": "dft", "known_error": "In our tests on 74 crystals, 83 quadrupole couplings of various elements lay typically 10% from the measured ones, and within 25% four times in five, though small ones can be far off."}, "notes": ["The gradients are for atoms at rest. Vzz is the tensor's principal value of largest size. A coupling is the size of eQVzz/h, for the isotope's tabulated quadrupole moment Q (Stone, IAEA, INDC(NDS)-0833, 2021). A site's number counts its element's sites in the structure's order."], "caution": "Some of these results are doubtful; see the notes after them.", "structure": {"cell": {"a": 13.544, "b": 4.68, "c": 9.389, "beta": 112.55}, "sites": [["Ba", "2a", 0, 0, 0], ["Ba", "4i", 0.383, 0, 0.306], ["Mg", "4i", 0.3156, 0, 0.6502], ["Zn", "4i", 0.0973, 0, 0.42], ["Zn", "4i", 0.2654, 0, 0.9378]], "relaxed_in": "r²SCAN", "starting_structure": "a calculated one from the Alexandria database"}, "values": {"sites": {"Ba1": {"Vzz_1e21_V_per_m2": -8.04, "asymmetry": 0.62, "isotope": "137Ba", "quadrupole_coupling_size_MHz": 45.9, "highest_NQR_line_MHz": 24.4}, "Ba2": {"Vzz_1e21_V_per_m2": 6.42, "asymmetry": 0.12, "isotope": "137Ba", "quadrupole_coupling_size_MHz": 36.7, "highest_NQR_line_MHz": 18.4}, "Mg": {"Vzz_1e21_V_per_m2": -0.97, "asymmetry": 0.02, "isotope": "25Mg", "quadrupole_coupling_size_MHz": 4.68, "highest_NQR_line_MHz": 1.41}, "Zn1": {"Vzz_1e21_V_per_m2": 2.61, "asymmetry": 0.6, "Vzz_axis": "at 70° to its shortest bond (to Mg)", "isotope": "67Zn", "quadrupole_coupling_size_MHz": 7.7, "highest_NQR_line_MHz": 2.18}, "Zn2": {"Vzz_1e21_V_per_m2": 6.47, "asymmetry": 0.01, "Vzz_axis": "at 79° to its shortest bond (to Zn)", "isotope": "67Zn", "quadrupole_coupling_size_MHz": 19.1, "highest_NQR_line_MHz": 5.73}}}, "ground_state": {"method": "r²SCAN", "program": "dft", "energy_above_hull_meV_per_atom": 57, "magnetic_order": "none"}, "notes_on_the_results": {"notes": ["At Ba1, Ba2 and Mg, a coarser mesh of k-points may change the gradient by up to a quarter, or by 0.04 × 10²¹ V/m² where it is small.", "The remaining notes are on the crystal's structure and ground state.", "Another structure of this formula, one from Alexandria in space group C2/m too but with its atoms arranged differently, lies 28 meV per atom below the crystal."]}, "run_times": {"this_property": ["r²SCAN single point with electric field gradients, 2 runs (9 atoms): 20 s (1,470 k-points) and 26 s (800 k-points) on 16 vCPUs."]}}